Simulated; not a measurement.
{"formula": "Sc3CuAl", "space_group": "Cmcm", "property": "a calculation that gave no result", "of": {"calculation": "magnetocrystalline anisotropy", "settings": {"functional": "r2SCAN", "self-consistent": false}}, "method": {"name": "magnetocrystalline anisotropy, for the crystal as relaxed in r²SCAN", "program": "dft"}, "notes": ["The remaining notes are on the crystal's structure and ground state.", "r²SCAN can give a metal moments that are too large, or that the real one lacks, and can choose the wrong order."], "caution": "The crystal's structure or ground state is in some doubt; see the notes after the results.", "structure": {"cell": {"a": 4.723, "b": 17.792, "c": 4.718}, "sites": [["Sc", "4c", 0, 0.061, 0.25], ["Sc", "4c", 0, 0.2493, 0.25], ["Sc", "4c", 0, 0.4361, 0.25], ["Cu", "4c", 0, 0.6583, 0.25], ["Al", "4c", 0, 0.8443, 0.25]], "relaxed_in": "r²SCAN", "starting_structure": "a calculated one from the Alexandria database"}, "ground_state": {"method": "r²SCAN", "program": "dft", "energy_above_hull_meV_per_atom": 74, "magnetic_order": "ferromagnetic", "kind_of_order_is_decided_in_this_method": false}, "notes_on_the_results": {"notes": ["The anisotropy is not settled, since the spins' response to spin–orbit coupling could not be solved.", "The remaining notes are on the crystal's structure and ground state.", "The magnetic order is undecided, since the lowest states are too close to rank with confidence."]}, "run_times": {"this_calculation": ["r²SCAN single point with force-theorem magnetic anisotropy, stopped by an error (10 atoms, 256 k-points, spin-polarised): 81 s on 16 vCPUs (Intel Xeon)."]}}